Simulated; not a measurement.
{"formula": "BiInGa2S6", "space_group": "C2/c", "property": "effective masses", "method": {"name": "r²SCAN without spin–orbit coupling or phonons, as the bare bands' conductivity masses, averaged over each edge's carriers at 300 K", "program": "The DFT code and BoltzTraP2 26.3.1", "known_error": "In our tests against HSE06 with spin–orbit coupling, r²SCAN's mean masses were 8% off for the electrons of 12 semiconductors and 13% off for the holes of nine, which were mostly too light."}, "notes": ["A carrier's mass is the harmonic mean over directions.", "The distance to the next band is the least at one k-point, among the states within 0.1 eV of the edge.", "Spin–orbit coupling on its heavy atoms can change the masses markedly.", "Coordinates of k are in the reciprocal axes of the conventional cell."], "caution": "The crystal's structure or ground state is in some doubt; see the notes after the results.", "values": {"electron_mass_mₑ": 0.8, "electron_masses_by_direction_mₑ": {"along a": 0.53, "normal to the ab plane": 1.1, "along b": 1.1}, "electron_density_of_states_mass_mₑ": 1.0, "effective_density_of_conduction_states_at_300_K_per_cm3": 2.5e+19, "conduction_bottom_at": "Γ", "distance_to_the_next_conduction_band_eV": 0.23, "hole_mass_mₑ": 1.4, "hole_masses_by_direction_mₑ": {"at 16° from the normal to the bc plane": 0.83, "at 16° from c": 1.9, "along b": 2.3}, "hole_density_of_states_mass_mₑ": 1.7, "effective_density_of_valence_states_at_300_K_per_cm3": 5.5e+19, "valence_top_at": "zone-boundary point k = (1, 0, 0)", "distance_to_the_next_valence_band_eV": 0.2}, "structure": {"cell": {"a": 12.255, "b": 11.786, "c": 6.571, "beta": 101.11}, "sites": [["Bi", "4e", 0, 0.1015, 0.25], ["In", "4e", 0, 0.7144, 0.25], ["Ga", "8f", 0.188, 0.4134, 0.2956], ["S", "8f", 0.1214, 0.101, 0.6548], ["S", "8f", 0.1275, 0.2582, 0.1032], ["S", "8f", 0.1397, 0.4225, 0.6164]], "relaxed_in": "r²SCAN", "starting_structure": "a calculated one from the Alexandria database"}, "ground_state": {"method": "r²SCAN", "program": "dft", "energy_above_hull_meV_per_atom": 46, "magnetic_order": "none"}, "notes_on_the_results": {"notes": ["The remaining notes are on the crystal's structure and ground state.", "Spin–orbit coupling narrows the gap in r²SCAN little, if at all. In our tests on such compounds of Pb, Bi or Po, that gap was typically 20 to 30% narrower than HSE06's, which may itself be too wide."]}, "run_times": {"this_property": ["r²SCAN single point with band energies, 5 runs (20 atoms, 24 k-points): from 11 s (bands at 39 k-points) to 43 s (bands at 320 k-points) on 16 vCPUs (AMD EPYC), summing to 2.4 min.", "BoltzTraP2, band interpolation and Boltzmann transport (20 atoms, 5 bands, 534 irreducible k-points): 4 s on 4 vCPUs (Intel Xeon).", "Together these used 39 vCPU-minutes."]}}